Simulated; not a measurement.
{"formula": "Ni2TiS3", "space_group": "P2_1/m", "property": "relaxed structure and formation energy", "method": {"name": "r²SCAN+rVV10", "program": "dft", "known_error": "On layered crystals in our tests, it missed measured formation enthalpies by 0.08 eV per atom and volumes by 1.9% on average. Its competing phases and elements may have used any of our builds. Put on one zero, their energies agreed within 0.13 meV per atom in nine of ten, but about one magnetic run in fifty ended in another state."}, "notes": ["A learned potential took the relaxation's first steps, and DFT finished it. No distortion of lower symmetry was looked for, except any that an order of spins or orbitals brings, so the crystal may be unstable against one.", "The hull is built from a list of measured and predicted phases of these elements, in the same method. Most of those were relaxed by a learned potential and then loosely by DFT, which in a few left the potential's cell as it was.", "In our tests the cohesive energies of 22 transition metals missed by 0.4 eV per atom on average, and a compound carries its elements' errors in proportion.", "The states at the Fermi level are averaged over about 0.1 eV.", "A label such as Ni1 counts that element's sites, in the structure's order.", "Our list of phases has no other structure of this formula, so none was compared.", "Without a U, r²SCAN+rVV10 can turn an insulating sulfide or selenide with moments into a metal, as r²SCAN did GaV₄S₈ in our tests, though most such metals had no gap in HSE06 either.", "r²SCAN+rVV10 can give a metal moments that are too large, or that the real one lacks, and can choose the wrong order."], "caution": "Some of these results are doubtful; see the notes after them.", "structure": {"cell": {"a": 6.424, "b": 3.466, "c": 9.177, "beta": 98.41}, "sites": [["Ni", "2e", 0.0734, 0.25, 0.4191], ["Ni", "2e", 0.6062, 0.25, 0.0813], ["Ti", "2e", 0.2197, 0.25, 0.7046], ["S", "2e", 0.556, 0.25, 0.8336], ["S", "2e", 0.7407, 0.25, 0.4924], ["S", "2e", 0.9511, 0.25, 0.1755]], "relaxed_in": "r²SCAN+rVV10", "before_relaxation": {"source": "a calculated one from the Alexandria database", "space_group": "P2_1/m", "cell": {"a": 6.711, "b": 3.537, "c": 9.481, "beta": 102.41}, "sites": [["Ni", "2e", 0.0684, 0.25, 0.4229], ["Ni", "2e", 0.5898, 0.25, 0.0839], ["Ti", "2e", 0.2209, 0.25, 0.7078], ["S", "2e", 0.5549, 0.25, 0.8396], ["S", "2e", 0.7502, 0.25, 0.4861], ["S", "2e", 0.9343, 0.25, 0.1812]]}}, "values": {"formation_energy_eV_per_atom": -0.873, "energy_above_hull_meV_per_atom": 108, "cohesive_energy_eV_per_atom": 4.87, "band_gap_eV": 0.0, "states_at_fermi_level_per_eV_per_atom": 0.45, "unenhanced_sommerfeld_coefficient_mJ_per_K2_per_mol_of_atoms": 1.07, "density_g_per_cm3": 4.3, "volume_Å3_per_atom": 16.84, "magnetic_order": "antiferromagnetic", "kind_of_order_is_decided_in_this_method": false, "net_moment_μB_per_formula_unit": 0.0, "dimensions_of_bonding": 2, "is_polar": false, "nearest_neighbours_Å": {"Ni–S": 2.19, "Ti–S": 2.31}, "neighbours": {"Ni1": "4 S (2 at 2.19, 1 at 2.26 and 1 at 2.33 Å), 2 Ni at 2.55 Å and 3 Ti (1 at 2.65 and 2 at 2.69 Å) [NiS₄ tetrahedron, angles 95 to 117°]", "Ni2": "4 S (2 at 2.22, 1 at 2.25 and 1 at 2.26 Å), 2 Ni at 2.55 Å and 2 Ti at 2.73 Å [NiS₄ tetrahedron, angles 103 to 112°]", "Ti": "5 S (1 at 2.31, 2 at 2.40 and 2 at 2.54 Å) and 5 Ni (1 at 2.65, 2 at 2.69 and 2 at 2.73 Å) [1 more S at 3.39 Å]", "S1": "3 Ni (2 at 2.22 and 1 at 2.25 Å) and 1 Ti at 2.31 Å", "S2": "3 Ni (2 at 2.19 and 1 at 2.33 Å) and 2 Ti at 2.54 Å", "S3": "2 Ni at 2.26 Å and 2 Ti at 2.40 Å"}, "shortest_distances_of_other_pairs_Å": {"Ti–Ti": 3.47}, "lowest_mixture_of_other_formulas": [{"formula": "NiTi2S4", "space_group": "C2/m", "share_of_atoms": 0.583, "formation_energy_eV_per_atom": -1.363, "structure_is_from": "the Materials Project"}, {"formula": "Ni3S2", "space_group": "R32", "share_of_atoms": 0.417, "formation_energy_eV_per_atom": -0.445, "structure_is_from": "the Materials Project"}], "energy_above_that_mixture_meV_per_atom": 108}, "notes_on_the_results": {"notes": ["Through its 4 S, Ni1 shares edges with 2 Ni and 3 Ti, and corners with 3 Ni (Ni–S–Ni 104 to 124°) and 2 Ti. Through its 4 S, Ni2 shares edges with 2 Ni and 2 Ti, and corners with 3 Ni (Ni–S–Ni 103 to 124°) and 1 Ti. Through its 5 S, Ti shares edges with 5 Ni and 2 Ti, and corners with 3 Ni.", "The strongest bonds, judged by their lengths, form layers, and the shortest contact between those is S–S at 3.51 Å.", "The formation energy is relative to ferromagnetic fcc Ni, ω-Ti (lower in r²SCAN+rVV10 than its usual form) and orthorhombic S₈.", "The magnetic order is undecided, since the lowest states are too close to rank with confidence."]}, "run_times": {"relaxation_and_ground_state": ["The learned potential PET-OMat, first guess at the structure, which DFT may not use (12 atoms): 13 s on 4 vCPUs (AMD EPYC).", "r²SCAN+rVV10 single point (12 atoms, 48 k-points, spin-polarised): 18 s on 4 vCPUs (AMD EPYC).", "r²SCAN+rVV10 single point, 27 runs (light settings): from 8 s (12 atoms, 240 k-points) to 63 s (24 atoms, 120 k-points, spin-polarised) on 16 vCPUs (AMD EPYC), summing to 14 min.", "r²SCAN+rVV10 relaxation, 6 runs: from 21 s (12 atoms, 192 k-points, 8 steps) to 92 s (24 atoms, 216 k-points, spin-polarised, 5 steps) on 16 vCPUs (AMD EPYC), summing to 4.9 min.", "r²SCAN+rVV10 single point, 2 runs (12 atoms, 240 k-points, spin-polarised, light settings): 54 to 81 s each on 16 vCPUs (AMD EPYC).", "r²SCAN+rVV10 relaxation (24 atoms, 96 k-points, spin-polarised, 13 steps): 14 min on 16 vCPUs (AMD EPYC).", "r²SCAN+rVV10 single point with band energies (24 atoms, 216 k-points, bands at 183 k-points, spin-polarised): 78 s on 16 vCPUs (Intel Xeon).", "Together these used 9.8 vCPU-hours."]}}